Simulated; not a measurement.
{"material": "amorphous In₇₁Zn₁₈Ga₁₁ oxide", "family": "amorphous oxide semiconductors", "design": {"base": "In", "second": "Ga", "second_percent": 11, "third": "Zn", "third_percent": 18, "fourth": null, "fourth_percent": 0}, "nominal_atomic_percent": {"Ga": 4.56, "In": 29.46, "O": 58.51, "Zn": 7.47}, "method": "One cell of this glass, which learned potentials quenched from the melt and DFT then relaxed. One cell's values scatter about the glass's. Springs kept the hot anions from pairing. So fast a quench leaves more disorder than a real glass has, and the composition may really crystallise or unmix. VASP then calculated the cells in r²SCAN+rVV10 at one k-point, without spin. A cell counts as relaxed if no force is over 0.15 eV/Å. A learned potential proposes how the ions follow a strain or a field, and directions in which it slides are pinned. That can leave one cell's modulus a fifth too high. The moduli are Voigt's averages, an upper bound. Neighbours are counted within 1.32 times the cation's usual distance to its three nearest anions, and their means are over the cations. The mean bond length averages each kind of bond's median. The formation energy is from the elements' crystals and molecules, whose runs had their own cutoff and k-meshes, with no correction. The electrons' responses are plain r²SCAN's. The spectrum is of independent electrons on a finer mesh, with the empty bands raised by HSE06's shift. Tauc's line is fitted where α is 30,000 to 200,000 per cm, and no gap is given where it ends well below the cells' lowest transitions. The index is at 633 nm, from ε∞ in a finite field, with that spectrum's dispersion.", "check_against_measurements": {"summary": "Against measurements on dense films and bulk glasses of oxides and oxynitrides, this method's mean error, and its root-mean-square error in a change, were: density 1% low and 5% (45 cases); Young's modulus 18% low and 21% (29 cases); index 1% high and 3% (34 cases); dielectric constant κ 3% low and 37% (76 cases); Tauc gap 13% low and 23% (31 cases, and 1 with no value). Over amorphous materials of all sorts, they were 1% high and 2% for 50 bond lengths, and 1% high and 13% for 53 coordination numbers. No formation energy or thermal conductivity was compared.", "properties": {"density": {"bar": "met", "least_change_taken_as_resolved": "12%"}, "Young's modulus": {"bar": "missed, with an error in a change of 21% (23% among films), against a bar of 11% and 64% for predicting no change", "least_change_taken_as_resolved": "26%"}, "refractive index": {"bar": "missed, with an error in a change of 4.1% among films, against a bar of 3.5% and 19% for predicting no change", "least_change_taken_as_resolved": "7%"}, "dielectric constant κ": {"bar": "missed, with an error in a change of 37% (45% among films), against a bar of 15% and 90% for predicting no change", "least_change_taken_as_resolved": "57%"}, "mean bond length": {"bar": "missed, with an error in a change of 2.7% among films, against a bar of 2% and 22% for predicting no change", "least_change_taken_as_resolved": "4%"}, "mean coordination number": {"bar": "missed, with an error in a change of 13% (15% among films), against a bar of 10% and 69% for predicting no change", "least_change_taken_as_resolved": "17%"}}}, "atoms_in_the_cell": {"Ga": 4, "In": 30, "O": 59, "Zn": 8}, "density_g_per_cm3": 6.599, "youngs_modulus_gpa": 109.894, "mean_coordination": 5.31, "mean_bond_length_angstrom": 2.123, "formation_energy_ev_per_atom": -1.746, "bulk_modulus_gpa": 110.95, "shear_modulus_gpa": 41.161, "failures": [], "structure_from_the_learned_potential": {"cubic_cell_side_angstrom": 10.959, "positions_angstrom": {"Ga": [[3.461, 6.655, 2.468], [10.639, 4.466, 10.164], [0.009, 9.729, 10.264], [1.212, 6.74, 10.513]], "In": [[6.096, 8.155, 10.835], [0.422, 5.552, 4.586], [7.27, 1.238, 6.722], [4.68, 9.691, 2.803], [10.159, 0.002, 4.128], [6.184, 9.11, 5.619], [5.151, 4.067, 2.96], [9.81, 1.748, 9.206], [8.842, 5.126, 7.452], [0.695, 7.223, 7.54], [4.187, 3.479, 8.521], [7.069, 1.093, 3.404], [8.895, 3.425, 4.768], [4.595, 1.656, 0.634], [9.735, 1.974, 1.453], [3.09, 9.046, 0.152], [1.058, 3.233, 7.079], [1.901, 2.524, 3.878], [8.449, 5.597, 2.192], [1.24, 10.943, 7.243], [8.938, 7.035, 10.124], [9.212, 7.66, 5.138], [8.843, 9.359, 7.797], [3.4, 5.746, 5.593], [7.572, 0.083, 10.432], [2.077, 8.773, 4.83], [0.469, 7.939, 2.291], [7.247, 4.015, 10.62], [4.181, 0.732, 6.001], [8.019, 9.004, 2.341]], "O": [[3.192, 10.496, 7.619], [9.328, 5.397, 5.428], [5.148, 6.583, 9.826], [1.863, 9.47, 2.822], [9.728, 0.066, 10.654], [9.138, 5.041, 0.151], [10.933, 2.651, 10.834], [8.878, 3.471, 2.686], [10.92, 9.503, 8.376], [6.65, 4.351, 4.424], [10.685, 8.102, 0.202], [7.828, 3.33, 6.707], [6.33, 7.225, 6.427], [8.341, 9.491, 5.803], [4.079, 9.792, 4.816], [0.456, 1.269, 2.848], [4.584, 7.992, 1.598], [5.882, 1.582, 5.025], [5.885, 10.554, 7.039], [4.751, 4.931, 7.089], [0.246, 3.453, 4.884], [10.927, 1.502, 7.502], [2.158, 7.353, 1.045], [5.757, 2.168, 2.234], [10.181, 3.816, 8.449], [5.098, 3.563, 10.379], [2.307, 1.683, 5.847], [4.633, 6.46, 4.025], [0.309, 7.536, 5.481], [2.069, 6.768, 3.743], [8.666, 1.302, 4.97], [7.515, 5.497, 9.003], [1.562, 10.44, 10.867], [2.266, 2.98, 8.891], [6.67, 9.896, 0.973], [2.028, 7.758, 9.208], [7.865, 7.383, 0.951], [7.773, 7.184, 3.666], [5.178, 2.14, 7.364], [2.694, 2.199, 1.451], [5.684, 0.905, 10.021], [6.532, 4.941, 1.416], [6.559, 9.915, 3.679], [10.733, 6.27, 9.274], [1.509, 5.243, 6.577], [0.666, 10.245, 5.416], [8.728, 0.364, 2.389], [9.863, 9.002, 3.334], [10.405, 6.186, 2.819], [8.224, 2.196, 10.709], [1.319, 4.949, 10.861], [3.824, 10.74, 1.312], [4.557, 9.146, 9.623], [3.732, 5.01, 1.713], [8.304, 0.446, 8.346], [2.846, 7.672, 6.521], [9.336, 7.284, 7.361], [7.816, 8.779, 9.518], [3.458, 3.853, 4.344]], "Zn": [[5.898, 6.301, 8.073], [6.43, 6.261, 4.708], [1.831, 0.289, 1.721], [3.523, 8.464, 8.114], [5.862, 3.547, 6.012], [1.945, 3.113, 10.913], [4.768, 5.367, 0.219], [4.84, 10.869, 8.699]]}}, "structure_relaxed_by_dft": {"cubic_cell_side_angstrom": 10.931, "positions_angstrom": {"Ga": [[3.453, 6.664, 2.472], [10.635, 4.439, 10.144], [0.007, 9.698, 10.237], [1.228, 6.715, 10.495]], "In": [[6.086, 8.125, 10.795], [0.413, 5.538, 4.581], [7.24, 1.246, 6.71], [4.691, 9.656, 2.775], [10.133, 10.923, 4.136], [6.146, 9.067, 5.594], [5.15, 4.015, 2.929], [9.781, 1.744, 9.18], [8.809, 5.11, 7.43], [0.712, 7.209, 7.529], [4.163, 3.472, 8.501], [7.06, 1.073, 3.401], [8.865, 3.417, 4.755], [4.57, 1.643, 0.628], [9.717, 1.954, 1.455], [3.087, 9.025, 0.128], [1.056, 3.219, 7.045], [1.916, 2.544, 3.836], [8.427, 5.572, 2.174], [1.234, 10.903, 7.24], [8.921, 7.004, 10.075], [9.175, 7.637, 5.134], [8.805, 9.345, 7.77], [3.391, 5.755, 5.574], [7.547, 0.077, 10.417], [2.082, 8.756, 4.821], [0.456, 7.912, 2.285], [7.219, 3.995, 10.581], [4.161, 0.73, 5.971], [8.009, 8.975, 2.325]], "O": [[3.19, 10.481, 7.598], [9.3, 5.39, 5.407], [5.103, 6.566, 9.785], [1.859, 9.433, 2.818], [9.696, 0.061, 10.636], [9.124, 5.02, 0.145], [10.922, 2.625, 10.812], [8.858, 3.451, 2.677], [10.89, 9.459, 8.346], [6.627, 4.344, 4.39], [10.648, 8.066, 0.199], [7.787, 3.335, 6.689], [6.348, 7.193, 6.409], [8.321, 9.475, 5.773], [4.063, 9.784, 4.788], [0.446, 1.267, 2.854], [4.586, 7.97, 1.555], [5.85, 1.598, 4.996], [5.884, 10.517, 7.009], [4.72, 4.919, 7.063], [0.25, 3.442, 4.861], [10.898, 1.492, 7.48], [2.154, 7.344, 1.064], [5.761, 2.135, 2.208], [10.152, 3.798, 8.42], [5.057, 3.546, 10.365], [2.306, 1.702, 5.801], [4.607, 6.625, 4.058], [0.296, 7.524, 5.483], [2.05, 6.736, 3.757], [8.644, 1.299, 4.969], [7.484, 5.477, 8.989], [1.557, 10.424, 10.845], [2.246, 2.956, 8.876], [6.632, 9.868, 0.982], [2.046, 7.775, 9.214], [7.848, 7.355, 0.932], [7.758, 7.163, 3.641], [5.154, 2.118, 7.359], [2.694, 2.219, 1.53], [5.682, 0.928, 9.994], [6.515, 4.913, 1.407], [6.555, 9.877, 3.675], [10.74, 6.24, 9.241], [1.508, 5.233, 6.574], [0.678, 10.221, 5.407], [8.71, 0.338, 2.378], [9.846, 8.966, 3.334], [10.384, 6.143, 2.795], [8.205, 2.19, 10.682], [1.348, 4.923, 10.862], [3.801, 10.719, 1.306], [4.577, 9.143, 9.591], [3.733, 5.008, 1.74], [8.278, 0.449, 8.327], [2.834, 7.663, 6.523], [9.29, 7.262, 7.378], [7.794, 8.763, 9.499], [3.479, 3.882, 4.346]], "Zn": [[5.874, 6.283, 8.043], [6.401, 6.246, 4.668], [1.816, 0.269, 1.749], [3.542, 8.456, 8.097], [5.807, 3.539, 5.977], [1.954, 3.08, 10.911], [4.742, 5.36, 0.22], [4.841, 10.873, 8.661]]}}, "run_times": ["melt and quench on the learned potential PET-MAD-S 1.6 (with VASP's single points, to correct its pressure), 6 runs (99 to 101 atoms): 2,439 to 5,203 s each on 16 vCPUs (AMD EPYC, Intel Xeon).", "r²SCAN+rVV10 relaxation in VASP, 6 runs (99 to 101 atoms): 988 to 3,988 s each on 16 vCPUs (AMD EPYC, Intel Xeon).", "r²SCAN response to a field in VASP, 4 runs (99 to 101 atoms): 1,862 to 4,970 s each on 16 vCPUs (AMD EPYC, Intel Xeon).", "r²SCAN+rVV10 force constants in VASP, 4 runs (99 to 101 atoms): 1,718 to 2,547 s each on 16 vCPUs (AMD EPYC).", "r²SCAN+rVV10 elastic constants in VASP, 5 runs (99 to 101 atoms): 2,333 to 4,567 s each on 16 vCPUs (AMD EPYC, Intel Xeon).", "HSE06 levels in VASP, 4 runs (99 to 101 atoms): 331 to 498 s each on 16 vCPUs (AMD EPYC, Intel Xeon).", "r²SCAN optical spectrum in VASP, 4 runs (99 to 101 atoms): 1,678 to 2,733 s each on 16 vCPUs (AMD EPYC, Intel Xeon).", "r²SCAN+rVV10 elastic constants in VASP, with no result: 3,238 s on 16 vCPUs (AMD EPYC)."]}